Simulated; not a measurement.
{"material": "amorphous Al₀.₇B₀.₃O₀.₉₁N₀.₃₉ on GaN", "family": "amorphous insulators on GaN and silicon carbide", "design": {"channel": "GaN", "host": "Al", "guest": "B", "share": 0.3, "nitrogen": 0.3}, "what": "one cell of amorphous Al₀.₇B₀.₃O₀.₉₁N₀.₃₉", "formula": "Al39B17N22O51", "method": "Quenched from the melt with the learned potential PET-MAD, which also gave the vibrations, and relaxed with its cell in r²SCAN (our DFT code). The gap with vibrations is from one snapshot, so its difference from the gap at rest is noisy. A gap is at Γ. It passes over one filled level for every 20 anions, and up to as many empty ones that are spread over fewer than ten atoms. The optical permittivity is from r²SCAN in VASP.", "check_against_measurements": {"summary": "Barriers for holes were compared with 18 photoemission values from three groups, mostly of simple oxides on GaN. A change of insulator within one group's values was 0.63 eV off, against 1.03 eV for predicting no change, but among the metal oxides alone it was hardly better than predicting no change. Barriers for electrons failed the same check (1.6 eV off, no better than no change), and oxynitrides, the interface's own dipole and the other properties are unchecked.", "properties": {"barrier for holes": {"bar": "missed, with an error in a change of 0.63 eV, where 0.5 was allowed and predicting no change gives 1.03", "least_change_taken_as_resolved": "0.65 eV"}}, "failed": {"barrier for electrons": "an error in a change of 1.63 eV, against a bar of 0.50 and 1.60 for predicting no change"}}, "known_limit": "Against 12 measured cases on GaN and SiC, ten of this method's conduction edges were within about 0.8 eV, as often high as low. MgO's was about 3 eV too low, and that of an oxide of Al and Ti 1.5 eV too high. So a change in the barrier for electrons between insulators was no better than predicting none.", "caveats": ["By our own rule, a cell is partly crystallised if its cations' strongest Bragg peak is over half a perfect crystal's. Glassy ones have 0.15 to 0.4 of it, and some lie between.", "The hybrid's gaps of these glasses can miss those of real films by about 2 eV either way. Silica's is 9.9 eV against a measured 8.9 (Afanas'ev and Stesmans, 2000), and MgO's barriers on GaN are 2.3 eV for holes and 0.1 for electrons, against a measured 1.2 and 2.8 (Supardan and colleagues, 2019)."], "quench_ps": 14.1, "partly_crystallised": false, "density_g_cm3": 2.321, "optical_permittivity_zz": 2.646, "gap_ev": {"r2scan": 3.972, "hse06": 4.913, "dielectric_dependent_pbe0": 6.78, "dielectric_dependent_pbe0_with_vibrations": 6.719}, "cations": {"Al": {"anions_around": 4.154, "median_bond_angstrom": 1.817}, "B": {"anions_around": 2.647, "median_bond_angstrom": 1.378}}, "largest_force_left_ev_angstrom": 0.05, "structure_from_learned_potential": {"lattice_angstrom": [[11.911, 0.0, 0.0], [0.0, 11.911, 0.0], [0.0, 0.0, 11.911]], "sites_fractional": [["O", 0.241, 0.9732, 0.0605], ["O", 0.1957, 0.5023, 0.7478], ["N", 0.184, 0.9478, 0.3626], ["Al", 0.9097, 0.7549, 0.0676], ["N", 0.5938, 0.7125, 0.5962], ["Al", 0.1194, 0.2504, 0.7271], ["N", 0.793, 0.9574, 0.791], ["N", 0.7804, 0.9381, 0.5229], ["B", 0.973, 0.5211, 0.0407], ["O", 0.1255, 0.507, 0.2506], ["O", 0.1469, 0.099, 0.7117], ["N", 0.2523, 0.311, 0.6944], ["O", 0.5635, 0.2396, 0.1212], ["N", 0.8137, 0.0301, 0.1337], ["B", 0.8082, 0.1063, 0.041], ["O", 0.3432, 0.6241, 0.5898], ["O", 0.6329, 0.8134, 0.139], ["Al", 0.096, 0.1049, 0.5616], ["O", 0.6197, 0.1577, 0.5159], ["B", 0.7297, 0.8671, 0.434], ["Al", 0.3428, 0.9695, 0.9456], ["Al", 0.7307, 0.0915, 0.8222], ["O", 0.381, 0.4437, 0.7885], ["B", 0.4057, 0.5394, 0.8469], ["Al", 0.2239, 0.8191, 0.8283], ["Al", 0.2865, 0.5952, 0.4549], ["B", 0.0998, 0.0197, 0.3238], ["B", 0.5067, 0.1021, 0.8491], ["Al", 0.5999, 0.3094, 0.2413], ["O", 0.3681, 0.8302, 0.8874], ["N", 0.4955, 0.7022, 0.0632], ["Al", 0.8881, 0.7775, 0.3248], ["Al", 0.405, 0.4763, 0.2467], ["Al", 0.66, 0.7156, 0.0278], ["O", 0.0245, 0.2296, 0.6119], ["Al", 0.8846, 0.2705, 0.6427], ["O", 0.6075, 0.7786, 0.8959], ["B", 0.3076, 0.2512, 0.2291], ["B", 0.6347, 0.4505, 0.5805], ["Al", 0.7038, 0.9377, 0.1933], ["O", 0.5259, 0.2585, 0.3634], ["N", 0.3854, 0.5778, 0.9542], ["O", 0.9343, 0.9233, 0.3354], ["Al", 0.6892, 0.6521, 0.4904], ["N", 0.7665, 0.7512, 0.4146], ["Al", 0.9106, 0.6751, 0.721], ["B", 0.5186, 0.782, 0.1519], ["N", 0.1758, 0.7608, 0.6979], ["B", 0.2474, 0.0545, 0.7517], ["Al", 0.8691, 0.929, 0.6598], ["Al", 0.0206, 0.6318, 0.4736], ["O", 0.0338, 0.2984, 0.8344], ["O", 0.0679, 0.0349, 0.2094], ["N", 0.9799, 0.6209, 0.0943], ["B", 0.0778, 0.794, 0.6406], ["Al", 0.8304, 0.2712, 0.3734], ["Al", 0.0851, 0.6409, 0.2078], ["O", 0.2421, 0.1325, 0.5127], ["Al", 0.7433, 0.8274, 0.8501], ["Al", 0.2087, 0.6166, 0.6587], ["N", 0.0253, 0.7092, 0.3351], ["O", 0.4667, 0.6242, 0.782], ["O", 0.7271, 0.5141, 0.5306], ["O", 0.8447, 0.3254, 0.5103], ["O", 0.264, 0.7199, 0.3774], ["Al", 0.9095, 0.0141, 0.4497], ["N", 0.9802, 0.2919, 0.3101], ["O", 0.1912, 0.7485, 0.1715], ["O", 0.9772, 0.0103, 0.5836], ["B", 0.623, 0.5204, 0.1478], ["Al", 0.3242, 0.7299, 0.241], ["Al", 0.467, 0.7223, 0.9053], ["B", 0.409, 0.617, 0.0608], ["O", 0.9678, 0.5897, 0.8182], ["N", 0.2663, 0.1498, 0.2489], ["O", 0.958, 0.498, 0.4266], ["O", 0.8881, 0.1758, 0.9977], ["Al", 0.2914, 0.0609, 0.3849], ["O", 0.0697, 0.7868, 0.5247], ["O", 0.347, 0.0906, 0.7159], ["Al", 0.8745, 0.4704, 0.5532], ["O", 0.7041, 0.1039, 0.9756], ["Al", 0.0051, 0.2657, 0.9838], ["O", 0.4296, 0.0237, 0.3898], ["O", 0.1512, 0.7779, 0.9411], ["Al", 0.6342, 0.2164, 0.6575], ["O", 0.3564, 0.5961, 0.1662], ["O", 0.1525, 0.5778, 0.5217], ["O", 0.1215, 0.1996, 0.0413], ["B", 0.276, 0.4167, 0.7433], ["N", 0.5831, 0.1341, 0.7752], ["Al", 0.1787, 0.0996, 0.1261], ["O", 0.5711, 0.0139, 0.1713], ["N", 0.0493, 0.1038, 0.4019], ["Al", 0.9366, 0.9572, 0.1819], ["N", 0.5548, 0.4619, 0.2115], ["O", 0.8186, 0.1256, 0.4058], ["Al", 0.9759, 0.4456, 0.8276], ["B", 0.5246, 0.2217, 0.4678], ["O", 0.9231, 0.6137, 0.5868], ["N", 0.7663, 0.7254, 0.7342], ["O", 0.5342, 0.497, 0.5667], ["O", 0.237, 0.9752, 0.8346], ["N", 0.4459, 0.8197, 0.2356], ["O", 0.4544, 0.2446, 0.5544], ["O", 0.9724, 0.8141, 0.6934], ["O", 0.6892, 0.5786, 0.0858], ["Al", 0.3302, 0.2041, 0.6172], ["Al", 0.1407, 0.8063, 0.3919], ["O", 0.657, 0.358, 0.638], ["Al", 0.0294, 0.4322, 0.3205], ["Al", 0.5689, 0.1124, 0.0599], ["O", 0.7814, 0.1849, 0.7062], ["Al", 0.1525, 0.8461, 0.0642], ["O", 0.0075, 0.8686, 0.0832], ["N", 0.661, 0.9345, 0.3529], ["N", 0.46, 0.0681, 0.947], ["B", 0.6761, 0.723, 0.6716], ["O", 0.798, 0.759, 0.9735], ["O", 0.9039, 0.4098, 0.6944], ["B", 0.0247, 0.2013, 0.351], ["N", 0.9695, 0.423, 0.9884], ["Al", 0.5078, 0.9489, 0.2959], ["Al", 0.6966, 0.0521, 0.45], ["O", 0.3683, 0.5109, 0.3789], ["O", 0.3397, 0.3492, 0.2074], ["Al", 0.4802, 0.6126, 0.6341], ["O", 0.8396, 0.8116, 0.1898], ["O", 0.7371, 0.3225, 0.2832]]}, "structure_after_r2scan": {"lattice_angstrom": [[11.914, -0.343, 0.008], [-0.343, 12.001, 0.165], [0.008, 0.165, 11.82]], "sites_fractional": [["O", 0.2447, 0.975, 0.0569], ["O", 0.1696, 0.4861, 0.7539], ["N", 0.1786, 0.952, 0.3646], ["Al", 0.9152, 0.7462, 0.0621], ["N", 0.5909, 0.7021, 0.5993], ["Al", 0.1201, 0.2428, 0.7197], ["N", 0.8015, 0.957, 0.7885], ["N", 0.7782, 0.935, 0.5218], ["B", 0.9925, 0.5206, 0.0308], ["O", 0.1282, 0.5167, 0.2632], ["O", 0.1472, 0.0953, 0.7063], ["N", 0.2536, 0.3137, 0.6874], ["O", 0.5681, 0.2498, 0.1132], ["N", 0.8193, 0.0271, 0.1298], ["B", 0.8155, 0.1067, 0.0382], ["O", 0.3324, 0.6133, 0.6032], ["O", 0.6343, 0.8257, 0.1373], ["Al", 0.0982, 0.1051, 0.5509], ["O", 0.6243, 0.1569, 0.5107], ["B", 0.7259, 0.8659, 0.4316], ["Al", 0.3455, 0.9705, 0.9427], ["Al", 0.7378, 0.0856, 0.8187], ["O", 0.36, 0.4543, 0.7985], ["B", 0.3898, 0.5464, 0.8602], ["Al", 0.2263, 0.8167, 0.8287], ["Al", 0.2771, 0.5951, 0.4638], ["B", 0.0982, 0.02, 0.3173], ["B", 0.5137, 0.0956, 0.8451], ["Al", 0.5982, 0.3132, 0.239], ["O", 0.3722, 0.8347, 0.887], ["N", 0.4955, 0.705, 0.0673], ["Al", 0.8858, 0.7753, 0.3234], ["Al", 0.4002, 0.4814, 0.261], ["Al", 0.662, 0.7237, 0.0336], ["O", 0.0287, 0.2255, 0.6011], ["Al", 0.8953, 0.271, 0.6397], ["O", 0.6104, 0.7849, 0.8985], ["B", 0.3067, 0.2543, 0.2296], ["B", 0.6252, 0.4436, 0.5969], ["Al", 0.6971, 0.9526, 0.1939], ["O", 0.5228, 0.2513, 0.3581], ["N", 0.369, 0.5763, 0.9686], ["O", 0.9293, 0.9225, 0.3306], ["Al", 0.6934, 0.6497, 0.498], ["N", 0.7584, 0.753, 0.4094], ["Al", 0.9047, 0.6722, 0.7178], ["B", 0.5191, 0.7887, 0.152], ["N", 0.1737, 0.7567, 0.7005], ["B", 0.247, 0.0553, 0.7483], ["Al", 0.8725, 0.9265, 0.6564], ["Al", 0.0126, 0.6328, 0.475], ["O", 0.0376, 0.2916, 0.824], ["O", 0.0707, 0.0295, 0.2011], ["N", 0.9859, 0.616, 0.0896], ["B", 0.0778, 0.7915, 0.6422], ["Al", 0.8272, 0.2711, 0.3723], ["Al", 0.0831, 0.6429, 0.2101], ["O", 0.2455, 0.1384, 0.5066], ["Al", 0.7485, 0.8261, 0.8485], ["Al", 0.1938, 0.6112, 0.6673], ["N", 0.0216, 0.7103, 0.3351], ["O", 0.4572, 0.6307, 0.7937], ["O", 0.7133, 0.5078, 0.5323], ["O", 0.8375, 0.3219, 0.5106], ["O", 0.2626, 0.7224, 0.3855], ["Al", 0.9089, 0.0139, 0.4414], ["N", 0.9782, 0.2957, 0.3105], ["O", 0.1916, 0.7543, 0.1773], ["O", 0.9807, 0.0057, 0.5738], ["B", 0.6191, 0.5288, 0.1617], ["Al", 0.3222, 0.7321, 0.2471], ["Al", 0.468, 0.7298, 0.91], ["B", 0.4032, 0.6205, 0.07], ["O", 0.9802, 0.591, 0.803], ["N", 0.2724, 0.1479, 0.2419], ["O", 0.9483, 0.499, 0.4258], ["O", 0.8969, 0.1793, 0.996], ["Al", 0.293, 0.0634, 0.3823], ["O", 0.0695, 0.7822, 0.526], ["O", 0.3469, 0.0996, 0.7152], ["Al", 0.8626, 0.4672, 0.5521], ["O", 0.7098, 0.1065, 0.9732], ["Al", 0.0184, 0.2683, 0.9761], ["O", 0.4271, 0.0211, 0.3918], ["O", 0.1603, 0.7707, 0.9468], ["Al", 0.6434, 0.2106, 0.6543], ["O", 0.3535, 0.6009, 0.1794], ["O", 0.1397, 0.5761, 0.5286], ["O", 0.1322, 0.1997, 0.0321], ["B", 0.2636, 0.4134, 0.7464], ["N", 0.5916, 0.117, 0.7671], ["Al", 0.1841, 0.0987, 0.1181], ["O", 0.5715, 0.0265, 0.1732], ["N", 0.0505, 0.1061, 0.3898], ["Al", 0.9368, 0.9466, 0.1722], ["N", 0.5493, 0.4646, 0.2243], ["O", 0.8202, 0.1246, 0.4016], ["Al", 0.0123, 0.4505, 0.8115], ["B", 0.5288, 0.2169, 0.465], ["O", 0.9024, 0.6169, 0.5796], ["N", 0.7633, 0.7199, 0.7381], ["O", 0.5235, 0.483, 0.6008], ["O", 0.2382, 0.9715, 0.8304], ["N", 0.4458, 0.825, 0.2336], ["O", 0.4638, 0.2414, 0.5538], ["O", 0.9722, 0.8125, 0.6926], ["O", 0.6874, 0.5907, 0.1004], ["Al", 0.3336, 0.2113, 0.6132], ["Al", 0.1409, 0.8071, 0.3925], ["O", 0.6582, 0.3531, 0.6517], ["Al", 0.0267, 0.4365, 0.3272], ["Al", 0.5735, 0.1227, 0.0559], ["O", 0.789, 0.1829, 0.7034], ["Al", 0.1549, 0.8465, 0.0636], ["O", 0.011, 0.8679, 0.0706], ["N", 0.6571, 0.9357, 0.3529], ["N", 0.4646, 0.0711, 0.9464], ["B", 0.671, 0.7154, 0.6774], ["O", 0.801, 0.7565, 0.9713], ["O", 0.9205, 0.4105, 0.6841], ["B", 0.0227, 0.2036, 0.3423], ["N", 0.0005, 0.4258, 0.9767], ["Al", 0.5052, 0.9536, 0.2976], ["Al", 0.6971, 0.049, 0.4522], ["O", 0.3622, 0.5142, 0.3935], ["O", 0.3304, 0.3573, 0.2165], ["Al", 0.4713, 0.6039, 0.6461], ["O", 0.8503, 0.7992, 0.1832], ["O", 0.736, 0.325, 0.282]]}, "run_times": ["r²SCAN and HSE06 on the channel's crystal in our DFT code (4 atoms): 11 s on 16 vCPUs (Intel Xeon).", "melt, quench and vibrations of the glass with PET-MAD, 6 runs (129 atoms): 2,514 to 3,375 s each on 4 vCPUs (AMD EPYC).", "r²SCAN relaxation of the glass in our DFT code, 6 runs (129 atoms): 149 to 229 s each on 16 vCPUs (AMD EPYC, Intel Xeon).", "levels of the glass in our DFT code, once with HSE06 and twice with dielectric-dependent PBE0, 6 runs (129 atoms): 177 to 288 s each on 16 vCPUs (AMD EPYC, Intel Xeon).", "melt and quench of the insulator on the channel with PET-MAD, 10 runs (314 atoms): 921 to 5,056 s each on 16 vCPUs (AMD EPYC, Intel Xeon).", "r²SCAN relaxation of the stack in our DFT code, 10 runs (404 atoms): 384 to 1,443 s each on 16 vCPUs (AMD EPYC, Intel Xeon)."]}